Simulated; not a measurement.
{"formula": "Ca3Pd2Ga4", "space_group": "C2/m", "property": "Bader charges", "method": {"name": "r²SCAN, with Bader's analysis of the density", "program": "our DFT code", "known_error": "In our tests on over 100 crystals, our DFT code's and VASP's mean charges of an element differed by 0.01 e in the median, and by about 0.3 e at most, in perchlorates, where our DFT code's match a calculation with all the electrons."}, "notes": ["Sites are numbered by element in the order of the structure's list, and are given only where an element's atoms differ by 0.05 e or more.", "A Bader charge is not an oxidation state: in a salt it's usually smaller, and in an alloy it also counts how the atoms share the space.", "Our own script averages the atoms' charges, and gives any maximum of the density on a bond between two like atoms of a non-metal or metalloid to those atoms.", "Electrons between the atoms, as in an electride, count as an atom's unless the density has a maximum there."], "structure": {"cell": {"a": 10.842, "b": 4.353, "c": 8.537, "beta": 105.87}, "sites": [["Ca", "2a", 0, 0, 0], ["Ca", "4i", 0.3785, 0, 0.3052], ["Pd", "4i", 0.3176, 0, 0.6531], ["Ga", "4i", 0.103, 0, 0.4231], ["Ga", "4i", 0.2723, 0, 0.9288]], "relaxed_in": "r²SCAN", "starting_structure": "a calculated one from the Alexandria database"}, "values": {"mean_charges_e": {"Ca": 1.39, "Pd": -1.1, "Ga": -0.49}, "charges_of_unlike_sites_e": {"Ga1": -0.21, "Ga2": -0.78}, "mean_basin_volumes_Å3": {"Ca": 14.6, "Pd": 26.1, "Ga": 24.5}}, "ground_state": {"method": "r²SCAN", "program": "our DFT code", "energy_above_hull_meV_per_atom": 36, "magnetic_order": "none"}, "run_times": {"this_property": ["Our DFT code, r²SCAN single point with Bader charges (9 atoms, 480 k-points): 13 s on 16 vCPUs (AMD EPYC)."]}}